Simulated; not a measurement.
{"formula": "Sc6MgCo2", "space_group": "Immm", "property": "altermagnetism and spin splitting", "method": {"name": "r²SCAN", "program": "dft", "known_error": "Its classing of a given order agreed with a second analysis for all 137 antiferromagnets in our tests, so it is as sure as the calculated order and structure."}, "notes": ["The remaining notes are on the crystal's structure and ground state.", "r²SCAN puts the magnetic metals Cr, Fe and Co too low in energy beside many of their compounds, so one that has been made can seem unstable, most of all where that element is among its competing phases."], "caution": "The crystal's structure or ground state is in some doubt; see the notes after the results.", "values": {"is_altermagnet": false, "largest_spin_moment_within_a_sphere_μB": 0.36}, "structure": {"cell": {"a": 8.718, "b": 9.149, "c": 9.239}, "sites": [["Sc", "8l", 0, 0.2144, 0.2354], ["Sc", "8m", 0.3095, 0, 0.3212], ["Sc", "8n", 0.2857, 0.1871, 0], ["Mg", "2a", 0, 0, 0], ["Mg", "2c", 0.5, 0.5, 0], ["Co", "4g", 0, 0.3404, 0], ["Co", "4j", 0.5, 0, 0.1183]], "relaxed_in": "r²SCAN", "starting_structure": "a calculated one from the Alexandria database"}, "ground_state": {"method": "r²SCAN", "program": "dft", "energy_above_hull_meV_per_atom": 76, "magnetic_order": "antiferromagnetic", "kind_of_order_is_decided_in_this_method": false}, "notes_on_the_results": {"notes": ["In the calculated order, spins are parallel out to 2.19 Å, and opposed in all of the Co2–Co2 pairs at 6.77 Å and in none at 7.05 Å. An element's sites are numbered as they come in the structure. The real crystal's pattern can be another.", "It isn't an altermagnet, since a translation takes one spin's atoms to the other's, which makes the two spins' bands the same at every k-point. None of the orders that were searched is one.", "The remaining notes are on the crystal's structure and ground state.", "The magnetic order is undecided, since the lowest states are too close to rank with confidence. DFT often gives a metal weak moments that the real one lacks, so this one's may not be real."]}}